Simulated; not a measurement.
{"formula": "Na2TiF6", "space_group": "P321", "property": "Bader charges", "method": {"name": "r²SCAN, with Bader's analysis of the density", "program": "our DFT code", "known_error": "In our tests on over 100 crystals, our DFT code's and VASP's mean charges of an element differed by 0.01 e in the median, and by about 0.3 e at most, in perchlorates, where our DFT code's match a calculation with all the electrons."}, "notes": ["A Bader charge is not an oxidation state: in a salt it's usually smaller, and in an alloy it also counts how the atoms share the space.", "Our own script averages the atoms' charges, and gives any maximum of the density on a bond between two like atoms of a non-metal or metalloid to those atoms.", "The remaining notes are on the crystal's structure and ground state.", "The gap of a halide in r²SCAN is typically 25 to 35% too narrow, by our tests."], "values": {"mean_charges_e": {"Na": 0.92, "Ti": 2.55, "F": -0.73}, "mean_basin_volumes_Å3": {"Na": 8.3, "Ti": 6.5, "F": 16.4}}, "structure": {"cell": {"a": 9.163, "c": 5.076}, "sites": [["Na", "3e", 0.3724, 0, 0], ["Na", "3f", 0.708, 0, 0.5], ["Ti", "1a", 0, 0, 0], ["Ti", "2d", "1/3", "2/3", 0.5001], ["F", "6g", 0.0837, 0.1933, 0.7898], ["F", "6g", 0.1407, 0.5904, 0.7108], ["F", "6g", 0.2252, 0.4728, 0.2897]], "relaxed_in": "r²SCAN", "starting_structure": "a calculated one from the Materials Project"}, "ground_state": {"method": "r²SCAN", "program": "our DFT code", "energy_above_hull_meV_per_atom": 0, "magnetic_order": "none"}, "run_times": {"this_property": ["Our DFT code, r²SCAN single point with Bader charges (27 atoms, 128 k-points): 13 s on 16 vCPUs (AMD EPYC)."]}}